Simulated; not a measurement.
{"title": "AsCl₃(g) → AsCl₂* + Cl*, at whichever two nearby dimer atoms give the lowest path (bare Si and bare Si) on Si(001)-2×1", "sort": "dissociative adsorption", "process": "epitaxy on Si from the vapour, or its doping, pretreatment or contamination", "equation": "AsCl₃(g) → AsCl₂* + Cl*", "surface": "Si(001)-2×1: rows of dimers, eight to a cell. It is clean. The site is whichever two nearby dimer atoms give the lowest path (Si and Si), which are bare. In the equation, * marks a group on the surface.", "molecules": ["arsenic trichloride"], "series": [{"series": "dissociative adsorption, as the reaction changes (crystal: Si; face: (001)-2×1; cover of the other sites: none; at whichever two nearby dimer atoms give the lowest path (bare Si and bare Si))", "what_changes": "the reaction", "here": "AsCl₃(g) → AsCl₂* + Cl*"}, {"series": "dissociative adsorption, as the crystal changes (reaction: AsCl₃(g) → AsCl₂* + Cl*; face: (001)-2×1; cover of the other sites: none; site: whichever two nearby dimer atoms give the lowest path)", "what_changes": "the crystal", "here": "Si, at whichever two nearby dimer atoms give the lowest path (bare Si and bare Si)"}], "method": {"slab": "The slab has 7 atomic layers, and was built at the bulk's r²SCAN+rVV10 lattice constants. Its lowest two layers are held, as is the underside's ending of H. The top's reconstruction and cover were chosen, and weren't tested against others. For this record DFT relaxed all but the 64 held atoms of the slab's 144 (Si₁₁₂H₃₂), in a periodic cell of 15.37 by 15.37 Å at 90° (2.36 nm²) that is 27.5 Å high.", "dft": "Plane-wave PAW DFT in our DFT code, with a cutoff of 510 eV (around which the plane waves fade out), the single k-point (0.25, 0.25), Gaussian smearing of 0.02 eV and a dipole correction. Each gas is one molecule in a box, at the same cutoff. Structures were converged on r²SCAN+rVV10's own forces, to 0.03 eV/Å unless a doubt says otherwise, by our optimiser, in which a learned potential only chooses the next point. Each energy is then a single point with a search for lower electronic states, magnetic ones included. The values in HSE06-D3(BJ), rev-vdW-DF2 and RPBE are such single points on r²SCAN+rVV10's structures, and not those methods' own minima or saddles. RPBE has no dispersion term, so can put a state that dispersion binds, as it does a large adsorbed molecule, far too high.", "search": "Paths were searched with the potential PET-MAD (PET-MAD-S 1.6, learned from r²SCAN without spin), with D3(BJ) added. From 10 choices of reacting atoms it relaxed 80 poses with the bonds half made, tried to climb from 16 of them to saddles, and drove the bonds from 10 other starts, and found 5 paths, repeats included. The choices were of these sorts: the two halves go to the two atoms of one dimer; the two halves go to neighbouring atoms of two dimers in one row; the two halves go to facing atoms of two dimer rows; the two halves go to opposite ends of two neighbouring dimers. 2 of the lowest paths were then tried in DFT. The record gives one that runs downhill from the gas if there is one, and otherwise the lowest, preferring those without side reactions. A lower path, or another reaction altogether, may exist. Any barrier between the gas and the path's start wasn't searched for in DFT.", "warnings": "The optimiser's points go through the program's interface for dynamics, which can warn of a trajectory's energy whenever the search jumps to an unrelated structure. A real change of electronic state at a given structure shows against its single point, and is then listed as a doubt."}, "known_errors": ["This sort of step missed our check against measurements. Against 3 measured activation energies of hydrides' and HCl's sticking on Si(001) and Ge(001), with zero-point terms added and the lowest of our mechanisms for each, r²SCAN+rVV10 was off by 0.33 eV on average (98% of their mean size), and too low in each. On the same structures the error was 0.26 eV (77%) in HSE06-D3(BJ), 0.21 eV (62%) in rev-vdW-DF2, 0.19 eV (57%) in RPBE. An apparent activation energy of sticking is only a rough measure of the saddle's energy from the gas.", "In 94 random steps of this kind, a second search with two to four times the tries found a path more than 0.1 eV lower, or one with no barrier, in 6, where barriers averaged 1.0 eV. Six slower ones hadn't ended, and neither search can find a mechanism that wasn't among its routes.", "On our structures, mostly of non-metals, VASP's single points repeated 133 of r²SCAN+rVV10's barriers to 0.008 eV on average (1% of their mean size), and 159 reaction energies to 0.012 eV (1%). A finer k-mesh moved such values by under 0.01 eV on average (under 1%), and by 0.17 eV at most.", "Energies are electronic ones, extrapolated to no smearing, with no zero-point, thermal or entropy terms and no spin–orbit coupling. They hold for this slab and coverage, and the slab's size wasn't varied for this case."], "doubts": ["Some of these results are doubtful; see the notes after them."], "reacting_bonds": {"site_and_mechanism": "the two halves go to opposite ends of two neighbouring dimers", "bonds_to_form": ["As145–Si12", "Cl146–Si15"], "bonds_to_break": ["As145–Cl146"]}, "outcome": "No saddle was found, and the barrier is unknown. The atoms were dragged into the product's bonding, and fell out of it when they were let go.", "values": [{"quantity": "barrier", "definition": "No saddle was found, in r²SCAN+rVV10. The other methods didn't test that.", "eV": null}, {"quantity": "reaction energy to the lowest product found", "definition": "The same equation's energy, to the lowest product of a separate search over sites and conformers, which a learned potential proposed and DFT relaxed. No path to that product was calculated. This case's series take this value. Its route or site, before it relaxed: the two halves go to the two atoms of one dimer. In it Si11 is bonded to Si27, Si23, Si12 and As145; Si12 is bonded to Cl146, Si28, Si24 and Si11; As145 is bonded to Cl147, Cl148 and Si11; Cl146 is bonded to Si12.", "eV": {"r²SCAN+rVV10": -3.28, "HSE06-D3(BJ)": -3.49, "rev-vdW-DF2": -3.03, "RPBE": -2.11}, "agreement": "The slab's 3 methods with dispersion agree on the sign, and span 0.46 eV, or 14% of r²SCAN+rVV10's value. RPBE, without dispersion, has the same sign as r²SCAN+rVV10."}], "notes": ["HSE06-D3(BJ)'s values are less sure, since the program warned of the surface before the step and the path's start (dispersion reference change)."], "states": {"about": "All of these are r²SCAN+rVV10's, unless a key names another method. An atom's number is its place in the cell, and a bonded neighbour is any atom within about 1.3 times the sum of the covalent radii, which at a saddle can be a mere contact. Energies count from the surface before the step, with any arriving gas far away. Bader's charges are left out where their basins were doubtful, and on a slab with covalent bonds between like atoms, where their signs can mislead. Löwdin's are on another scale, and are too positive by the electrons that their orbitals miss, as their mean shows. A slab's gap and edges are those of the whole thin slab at its k-points, surface states and underside included, so they aren't the material's own. Those points omit Γ, so they can overstate even the slab's gap, and serve only to compare states. Where a molecule has no bound empty level, its LUMO is a state of its box. The dipole is the whole cell's, and is positive where its positive end is on top.", "in_order": [{"state": "the surface before the step", "is": "a minimum", "bonded_neighbours_Å": {"Si12": "Si24 2.33, Si28 2.33, Si11 2.34", "Si15": "Si27 2.33, Si31 2.33, Si16 2.34"}, "loewdin_charges_e": {"Si12": 0.24, "Si15": 0.24, "mean of all atoms": 0.04}, "gap_eV": {"r²SCAN+rVV10": 0.58, "HSE06-D3(BJ)": 0.96}, "band_edges_from_the_vacuum_eV": {"r²SCAN+rVV10": {"highest_filled": -5.34, "lowest_empty": -4.76}, "HSE06-D3(BJ)": {"highest_filled": -5.51, "lowest_empty": -4.55}}, "dipole_e_Å": -0.33}, {"state": "the arriving gas", "is": "a molecule of AsCl₃", "lengths_Å": {"As145–Cl146": 2.18}, "bonded_neighbours_Å": {"As145": "Cl146 2.18, Cl147 2.18, Cl148 2.18", "Cl146": "As145 2.18"}, "loewdin_charges_e": {"As145": 0.83, "Cl146": -0.2, "mean of all atoms": 0.06}, "homo_lumo_gap_eV": {"r²SCAN+rVV10": 5.17, "HSE06-D3(BJ)": 5.93}}, {"state": "the path's start", "is": "a minimum", "energy_eV": -3.28, "lengths_Å": {"As145–Si12": 4.98, "Cl146–Si15": 2.09, "As145–Cl146": 3.81}, "bonded_neighbours_Å": {"Si12": "Si11 2.32, Si24 2.33, Si28 2.33", "Si15": "Cl146 2.09, Si31 2.36, Si27 2.36, Si16 2.40", "As145": "Cl148 2.21, Cl147 2.22, Si16 2.42", "Cl146": "Si15 2.09"}, "loewdin_charges_e": {"Si12": 0.23, "Si15": 0.36, "As145": 0.54, "Cl146": -0.24, "mean of all atoms": 0.04}, "gap_eV": {"r²SCAN+rVV10": 0.66, "HSE06-D3(BJ)": 1.04}, "dipole_e_Å": -0.36, "other_bonds_since_the_reactants": "Si16–As145 formed"}, {"state": "the path's end", "is": "no minimum, but the point to which the atoms were dragged", "energy_eV": -2.8, "lengths_Å": {"As145–Si12": 2.9, "Cl146–Si15": 2.08, "As145–Cl146": 3.95}, "other_bonds_since_the_reactants": "Si16–As145 formed"}]}, "structures": {"about": "Positions in Å of the reacting groups and the atoms that hold them, with the vacuum along +z. The slab is periodic in its plane, so two bonded atoms may be printed a cell apart. The minima and saddles are r²SCAN+rVV10's.", "the path's start": "Si11 8.28 7.70 15.24; Si12 10.49 7.65 14.54; Si15 8.34 11.55 14.92; Si16 10.74 11.58 14.89; Si24 11.42 5.65 13.82; Si27 7.79 9.54 13.80; Si28 11.44 9.64 13.77; Si31 7.79 13.54 13.78; As145 11.55 11.75 17.17; Cl146 7.75 11.55 16.92; Cl147 13.68 11.56 16.60; Cl148 11.37 13.94 17.32"}, "notes_on_the_results": {"doubts": ["The path's start is a minimum at -3.28 eV in r²SCAN+rVV10, in which As145–Cl146 parted already. No saddle was located for that, and the path covers only the way on from there.", "The program warned of the lowest product in HSE06-D3(BJ) (dispersion reference change).", "Another proposed path, which might be lower, came to nothing in DFT. The path has a hump, at which no saddle was found.", "One of the potential's lowest adsorbed complexes reacted as DFT relaxed it, by this step or another, so there may be a way with no barrier, or a deeper well before the saddle."]}, "run_times": ["relaxations with the learned potential PET-MAD and D3(BJ) (144 atoms): 34 s on 8 vCPUs (AMD EPYC).", "r²SCAN+rVV10 relaxation in our DFT code, with the learned potential PET-MAD choosing the steps, 13 runs (144 to 148 atoms): 44 to 1,143 s each on 16 vCPUs (AMD EPYC, Intel Xeon).", "r²SCAN+rVV10 single point in our DFT code, with a search for lower electronic states, 15 runs (144 to 148 atoms): 110 to 894 s each on 16 vCPUs (AMD EPYC, Intel Xeon).", "search for the step's paths with the learned potential PET-MAD and D3(BJ) (148 atoms): 3,503 s on 16 vCPUs (AMD EPYC).", "r²SCAN+rVV10 relaxation of a molecule in our DFT code, with the learned potential PET-MAD choosing the steps (4 atoms): 27 s on 8 vCPUs (AMD EPYC).", "r²SCAN+rVV10 single point of a molecule in our DFT code, with a search for lower electronic states (4 atoms): 27 s on 8 vCPUs (AMD EPYC).", "r²SCAN+rVV10 search for saddles and their ends in our DFT code, with the learned potential PET-MAD choosing the steps (148 atoms): 14,356 s on 16 vCPUs (AMD EPYC).", "rev-vdW-DF2 single point of a molecule in our DFT code, with a search for lower electronic states (4 atoms): 19 s on 8 vCPUs (AMD EPYC).", "RPBE single point of a molecule in our DFT code, with a search for lower electronic states (4 atoms): 6 s on 8 vCPUs (AMD EPYC).", "HSE06-D3(BJ) single point of a molecule in our DFT code, with a search for lower electronic states (4 atoms): 12 s on 8 vCPUs (AMD EPYC).", "rev-vdW-DF2 single point in our DFT code, with a search for lower electronic states, 3 runs (144 to 148 atoms): 59 to 124 s each on 16 vCPUs (AMD EPYC, Intel Xeon).", "RPBE single point in our DFT code, with a search for lower electronic states, 3 runs (144 to 148 atoms): 48 to 141 s each on 16 vCPUs (AMD EPYC, Intel Xeon).", "HSE06-D3(BJ) single point in our DFT code, with a search for lower electronic states (144 atoms): 22 s on one H200.", "HSE06-D3(BJ) single point in our DFT code, with a search for lower electronic states, 2 runs (148 atoms): 719 to 1,528 s each on 16 vCPUs (AMD EPYC, Intel Xeon).", "r²SCAN+rVV10 force constants by finite differences in our DFT code (4 atoms): 64 s on 8 vCPUs (AMD EPYC).", "r²SCAN+rVV10 force constants by finite differences in our DFT code, 2 runs (144 to 148 atoms): 826 to 1,420 s each on 16 vCPUs (Intel Xeon).", "search for the lowest product with the learned potential PET-MAD and D3(BJ) (148 atoms): 350 s on 16 vCPUs (AMD EPYC)."]}